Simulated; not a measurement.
{"property": "nucleation of a metal on a surface: a small cluster, flat against heaped", "metal": "Zn", "atoms": 2, "substrate": "monolayer 1T-SnS₂", "series": ["Zn clusters on monolayer 1T-SnS₂, by the number of atoms", "Clusters of 2 atoms on monolayer 1T-SnS₂, by the metal", "Clusters of 2 Zn atoms, by the substrate"], "slab": "It's one free-standing layer. Its cell has 48 atoms.", "method": "Plane-wave PAW DFT, with a dipole correction, a 2×2 k-mesh and 0.03 eV of Gaussian smearing, from which the energies are extrapolated to none. r²SCAN+rVV10 (cutoff 450 eV) chose the structures. PBEsol (420 eV) and rev-vdW-DF2 (420 eV) relaxed those again wherever they give a value, with no wider search. Each of these has its own lattice constant. HSE06+D3(BJ) (420 eV) gives single points on r²SCAN+rVV10's structures. In the DFT code each final energy had a search for lower electronic states with collinear spins, which doesn't try every magnetic order. There is no spin–orbit, zero-point or thermal term, and no vibrations were calculated. The free atom is in each method's lowest state, which needn't be the real atom's.", "search": "The learned potentials PET-MAD-S v1.6.0 and PET-OMat-S v1.0.0 (with D3) and a third one relaxed 350 random, grown and altered starts, and any that split or came within 4.3 Å of its periodic image was dropped. r²SCAN+rVV10 at 450 eV on a 1×1 k-mesh shifted off Γ began to relax 16 of their low structures, and went on with 8, of which 3 had the full settings. A potential also chose some of the relaxations' steps, but every structure here ends on DFT's own forces (at most 0.06 eV/Å, or 0.08 in the other relaxed methods).", "definitions": "A cluster is heaped if an atom sits on top of others, or stands over 1.2 Å above one and clearly further from the slab, so an upright one counts. Any other is called flat, and can be tilted, puckered or even three-dimensional. Either may be a saddle. One under which a bond of the slab has parted counts apart, as reacted. Reactions, alloying and defects weren't searched for. But for their difference, the energies are of the lower of flat and heaped, and a positive binding is a gain.", "known_errors": "This method missed our own marks against measurements. In r²SCAN+rVV10, dimers' binding on metals had a median error of 47% (0.09 eV; always guessing the measured median gives 34%), too strong in 6 of 14, with the right sign in 10 of 11 changes over 0.1 eV. Lone atoms' binding, nearly all on metals, had a median error of 26% (0.53 eV; always guessing the measured median gives 15%), too strong in 21 of 26, with the right sign in 48 of 62 changes over 0.1 eV. Whether the flat cluster of six is the lower gave the observed wetting in 50 of 59 pairs, and wrongly said 'wets' in 9 and 'does not wet' in 0, while guessing that metals alone are wetted gets 50. No nitride, silica or passivated face was among these. A search of twice the effort from another seed, on 25 random pairs of this sort, ended over 0.1 eV lower for 8 of 129 structures and as much higher for 1 (by at most 1.2 eV, or 11% of that one's binding against free atoms). It found 6 forms that the first hadn't, and missed 3. With a denser mesh (and a metal one layer thicker) or a wider sheet, the binding per atom of 12 clusters of four against free atoms moved by at most 0.09 eV (2%). Heaped less flat moved by at most 0.11 eV (10% of its mean size), but for one case whose new search missed the lowest heap, by 2.0 eV.", "doubts": ["Some of these results are doubtful; see the notes after them."], "note": "Its flat form's atoms differ in height by 1.0 Å, so that form isn't a level layer.", "energies_eV": {"heaped less flat, for the whole cluster (positive if flat is lower)": {"r²SCAN+rVV10": -0.38, "PBEsol": -0.22, "HSE06+D3(BJ)": -0.62}, "binding per atom, against lone adatoms": {"r²SCAN+rVV10": 0.33, "PBEsol": 0.1, "rev-vdW-DF2": 0.22, "HSE06+D3(BJ)": 0.54}, "binding of the last atom, against a lone adatom": {"r²SCAN+rVV10": 0.67, "PBEsol": 0.2, "rev-vdW-DF2": 0.45, "HSE06+D3(BJ)": 1.08}, "energy per atom over the bulk metal": {"r²SCAN+rVV10": 0.91, "PBEsol": 0.78, "rev-vdW-DF2": 0.49}, "binding per atom, against free atoms": {"r²SCAN+rVV10": 0.78, "PBEsol": 0.8, "rev-vdW-DF2": 0.62, "HSE06+D3(BJ)": 0.79}}, "agreement_on_the_sign": {"heaped less flat, for the whole cluster (positive if flat is lower)": "all 3 methods agree", "binding per atom, against lone adatoms": "all 4 methods agree"}, "changes_of_form": ["In rev-vdW-DF2 the flat cluster became heaped."], "reacted_over_the_lowest_intact_in_r²SCAN+rVV10_eV": 0.11, "structures_in_r²SCAN+rVV10": {"surface_cell_ang": [[14.62, 0.0], [7.31, 12.66]], "flat": {"shape": "a line", "raised_atoms": 0, "distances_between_neighbours_ang": [2.47], "each_atom's_nearest_in_the_slab_ang": ["S 2.80", "S 2.41, S 2.45, S 2.45"], "heights_over_the_clean_slab's_highest_atom_but_H_ang": [2.25, 1.27], "largest_move_of_a_slab_atom_but_H_ang": 0.17, "bader_charge_e": 0.89, "atoms'_Hirshfeld_moments_muB": [0.0, 0.0], "moment_of_the_cell_muB": 0.0, "highest_filled_and_lowest_empty_level_on_the_mesh_from_the_vacuum_eV": [-4.93, -4.75], "binding_within_the_cluster_lifted_off_and_frozen_eV": -0.06, "binding_of_that_frozen_cluster_to_the_slab_eV": 1.24, "distance_to_its_periodic_image_ang": 12.7, "atoms_from_its_middle_ang": ["Zn 0.98 0.57 0.49", "Zn -0.98 -0.57 -0.49"], "nearest_slab_atoms_ang": ["S -2.81 -1.63 -1.65", "S 0.74 -1.70 -1.81", "S -1.10 1.49 -1.81", "S 2.49 1.44 -1.71"]}, "heaped": {"shape": "a line", "raised_atoms": 1, "distances_between_neighbours_ang": [2.63], "each_atom's_nearest_in_the_slab_ang": ["S 2.33, S 2.33, S 2.33, Sn 2.61", "S 3.64"], "heights_over_the_clean_slab's_highest_atom_but_H_ang": [0.31, 2.94], "largest_move_of_a_slab_atom_but_H_ang": 0.83, "bader_charge_e": 0.9, "atoms'_Hirshfeld_moments_muB": [0.0, 0.0], "moment_of_the_cell_muB": 0.0, "highest_filled_and_lowest_empty_level_on_the_mesh_from_the_vacuum_eV": [-5.4, -4.77], "binding_within_the_cluster_lifted_off_and_frozen_eV": 0.03, "binding_of_that_frozen_cluster_to_the_slab_eV": 1.53, "distance_to_its_periodic_image_ang": 14.6, "atoms_from_its_middle_ang": ["Zn 0.01 0.01 -1.32", "Zn -0.01 -0.01 1.32"], "nearest_slab_atoms_ang": ["S 2.02 1.17 -1.49", "S 0.01 -2.32 -1.49", "S -2.01 1.17 -1.49", "Sn 0.01 0.00 -3.93"]}, "reacted": {"shape": "a line", "distances_between_neighbours_ang": [2.97], "each_atom's_nearest_in_the_slab_ang": ["S 2.30, S 2.32, S 2.32, Sn 2.54", "S 2.80, S 2.95, S 2.97"], "heights_over_the_clean_slab's_highest_atom_but_H_ang": [0.13, 2.02], "slab_bonds_parted": {"S–Sn": 1}, "largest_move_of_a_slab_atom_but_H_ang": 0.95, "bader_charge_e": 1.02, "atoms'_Hirshfeld_moments_muB": [0.0, 0.0], "moment_of_the_cell_muB": 0.0, "highest_filled_and_lowest_empty_level_on_the_mesh_from_the_vacuum_eV": [-5.67, -5.01], "distance_to_its_periodic_image_ang": 12.8, "atoms_from_its_middle_ang": ["Zn -1.00 0.56 -0.94", "Zn 1.00 -0.56 0.94"], "nearest_slab_atoms_ang": ["S -2.99 1.71 -0.91", "S 1.00 1.73 -0.91", "S -1.01 -1.75 -0.90", "Sn -1.00 0.56 -3.49", "S 2.69 -1.56 -1.05"]}}, "states_in_HSE06+D3(BJ)": {"flat": {"moment_of_the_cell_muB": 0.0, "highest_filled_and_lowest_empty_level_on_the_mesh_from_the_vacuum_eV": [-4.82, -4.48]}, "heaped": {"moment_of_the_cell_muB": 0.0, "highest_filled_and_lowest_empty_level_on_the_mesh_from_the_vacuum_eV": [-5.52, -4.51]}, "clean slab": {"band_edges_from_the_vacuum_on_a_3x3_mesh_through_Gamma_eV": [-7.41, -4.94]}, "D3's_part_of_heaped_less_flat_which_can_jump_with_coordination_eV": -0.01}, "lone_adatom": {"binding_against_the_free_atom_eV": {"r²SCAN+rVV10": 0.44, "PBEsol": 0.7, "rev-vdW-DF2": 0.39, "HSE06+D3(BJ)": 0.26}, "in_r²SCAN+rVV10": {"each_atom's_nearest_in_the_slab_ang": ["S 2.36, S 2.36, S 2.36"], "heights_over_the_clean_slab's_highest_atom_but_H_ang": [1.12], "largest_move_of_a_slab_atom_but_H_ang": 0.08, "bader_charge_e": 0.72, "atoms'_Hirshfeld_moments_muB": [0.0], "moment_of_the_cell_muB": 0.0, "highest_filled_and_lowest_empty_level_on_the_mesh_from_the_vacuum_eV": [-5.13, -4.86]}}, "free_atom's_unpaired_electrons": {"r²SCAN+rVV10": 0.0, "PBEsol": 0.0, "rev-vdW-DF2": 0.0, "HSE06+D3(BJ)": 0.0}, "bulk_metal_cohesive_energy_eV": {"r²SCAN+rVV10": 1.69, "PBEsol": 1.58, "rev-vdW-DF2": 1.1}, "clean_slab_in_r²SCAN+rVV10": {"band_edges_from_the_vacuum_on_a_3x3_mesh_through_Gamma_eV": [-7.12, -5.16]}, "notes_on_the_results": {"doubts": ["With 1 Zn a reacted structure lies lower in r²SCAN+rVV10, so the intact ones that the energies use are only metastable."]}, "run_times": ["relaxations with a learned potential, and not DFT, 6 runs (49 to 50 atoms): 1 to 8 s each on one shared H100.", "search for a cluster's structures on the learned potential PET-MAD-S v1.6.0, 2 runs (49 to 50 atoms): 100 to 125 s each on 8 vCPUs (AMD EPYC, Intel Xeon).", "search for a cluster's structures on the learned potential PET-OMat-S v1.0.0, 2 runs (49 to 50 atoms): 102 to 213 s each on 8 vCPUs (AMD EPYC).", "r²SCAN+rVV10 points of a first look at a cluster, in the DFT code, 9 runs (49 to 50 atoms): 10 to 15 s each on one H100.", "r²SCAN+rVV10 points of a first look at a cluster (first steps chosen on PET-MAD-S v1.6.0, corrected to them), in the DFT code, 8 runs (49 to 50 atoms): 16 to 29 s each on one H100.", "r²SCAN+rVV10 points of a first look at a cluster (first steps chosen on PET-OMat-S v1.0.0, corrected to them), in the DFT code, 6 runs (49 to 50 atoms): 15 to 21 s each on one H100.", "r²SCAN+rVV10 points that relax a cluster (first steps chosen on PET-MAD-S v1.6.0, corrected to them), in the DFT code, 7 runs (49 to 50 atoms): 14 to 22 s each on one H100.", "r²SCAN+rVV10 points that relax a cluster (first steps chosen on PET-OMat-S v1.0.0, corrected to them), in the DFT code, 2 runs (50 atoms): 20 to 28 s each on one H100.", "r²SCAN+rVV10 points that relax a cluster, in the DFT code, 2 runs (50 atoms): 10 to 18 s each on one H100.", "r²SCAN+rVV10 points that relax a cluster, with the search for lower states (first steps chosen on PET-MAD-S v1.6.0, corrected to them), in the DFT code, 3 runs (49 to 50 atoms): 22 to 39 s each on one H100.", "r²SCAN+rVV10 points that relax a cluster, with the search for lower states, in the DFT code (50 atoms): 16 s on one H100.", "r²SCAN+rVV10 points that relax a cluster, with the search for lower states (first steps chosen on PET-OMat-S v1.0.0, corrected to them), in the DFT code (50 atoms): 23 s on one H100.", "PBEsol points that relax a cluster, with the search for lower states (first steps chosen on PET-MAD-S v1.6.0, corrected to them), in the DFT code, 2 runs (49 to 50 atoms): 21 to 24 s each on one H100.", "rev-vdW-DF2 points that relax a cluster, with the search for lower states (first steps chosen on PET-MAD-S v1.6.0, corrected to them), in the DFT code, 2 runs (49 to 50 atoms): 23 to 34 s each on one H100.", "HSE06+D3(BJ) single point of a cluster on its slab, with the search for lower states, in the DFT code, 3 runs (49 to 50 atoms): 25 to 27 s each on one H100.", "r²SCAN+rVV10 single points of a cluster lifted off its slab, with the search for lower states, in the DFT code, 2 runs (2 atoms): 9 s each on one H100.", "PBEsol points that relax a cluster, with the search for lower states, in the DFT code (50 atoms): 16 s on one H100.", "rev-vdW-DF2 points that relax a cluster, with the search for lower states, in the DFT code (50 atoms): 14 s on one H100.", "r²SCAN+rVV10 scan of a sheet's lattice constant in the DFT code (3 atoms): 14 s on 8 vCPUs (AMD EPYC).", "r²SCAN+rVV10 relaxation of a clean slab (48 atoms): 75 s on 16 vCPUs (AMD EPYC).", "test of whether clusters break a slab's bonds, on the learned potential PET-MAD-S v1.6.0 (52 atoms): 63 s on 4 vCPUs (AMD EPYC).", "test of whether clusters break a slab's bonds, on the learned potential PET-OMat-S v1.0.0 (52 atoms): 45 s on 4 vCPUs (AMD EPYC).", "drawing of a cluster's random starts, 14 runs (49 to 54 atoms): 2 to 4 s each on 4 vCPUs (AMD EPYC, Intel Xeon).", "PBEsol scan of a sheet's lattice constant in the DFT code (3 atoms): 15 s on 8 vCPUs (AMD EPYC).", "PBEsol relaxation of a clean slab, 2 runs (48 atoms): 13 to 287 s each on 16 vCPUs (AMD EPYC, Intel Xeon).", "rev-vdW-DF2 scan of a sheet's lattice constant in the DFT code (3 atoms): 21 s on 8 vCPUs (AMD EPYC).", "rev-vdW-DF2 relaxation of a clean slab, 2 runs (48 atoms): 18 to 114 s each on 16 vCPUs (AMD EPYC, Intel Xeon 6975P-C).", "r²SCAN+rVV10 single point of a clean slab, with the search for lower states, in the DFT code (48 atoms): 62 s on 16 vCPUs (AMD EPYC).", "r²SCAN+rVV10 states of a free atom in the DFT code (1 atoms): 23 s on 8 vCPUs (AMD EPYC).", "r²SCAN+rVV10 relaxation of a bulk metal in the DFT code (2 atoms): 10 s on 8 vCPUs (AMD EPYC).", "r²SCAN+rVV10 single point of a clean slab, for its band edges, in the DFT code (48 atoms): 9 s on one H200.", "PBEsol single point of a clean slab, with the search for lower states, in the DFT code (48 atoms): 36 s on 16 vCPUs (AMD EPYC).", "PBEsol states of a free atom in the DFT code (1 atoms): 11 s on 8 vCPUs (AMD EPYC).", "PBEsol relaxation of a bulk metal in the DFT code (2 atoms): 8 s on 8 vCPUs (AMD EPYC).", "rev-vdW-DF2 single point of a clean slab, with the search for lower states, in the DFT code (48 atoms): 49 s on 16 vCPUs (AMD EPYC).", "rev-vdW-DF2 states of a free atom in the DFT code (1 atoms): 14 s on 8 vCPUs (AMD EPYC).", "rev-vdW-DF2 relaxation of a bulk metal in the DFT code (2 atoms): 12 s on 8 vCPUs (AMD EPYC).", "HSE06+D3(BJ) single point of a clean slab, with the search for lower states, in the DFT code (48 atoms): 22 s on one H200.", "HSE06+D3(BJ) states of a free atom in the DFT code (1 atoms): 31 s on 8 vCPUs (AMD EPYC 9755).", "HSE06+D3(BJ) single point of a clean slab, for its band edges, in the DFT code (48 atoms): 7 s on one H200."]}